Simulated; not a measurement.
{"material": "amorphous Ge₆₀Bi₃₄Si₆ oxide", "family": "optical oxide films and glasses", "design": {"base": "Ge", "second": "Si", "second_percent": 6, "third": "Bi", "third_percent": 34, "fourth": null, "fourth_percent": 0}, "nominal_atomic_percent": {"Bi": 12.01, "Ge": 21.2, "O": 64.66, "Si": 2.12}, "method": "One cell of this glass, which learned potentials quenched from the melt and DFT then relaxed. One cell's values scatter about the glass's. Springs kept the hot anions from pairing. So fast a quench leaves more disorder than a real glass has, and the composition may really crystallise or unmix. VASP then calculated the cells in r²SCAN+rVV10 at one k-point, without spin. A cell counts as relaxed if no force is over 0.15 eV/Å. A learned potential proposes how the ions follow a strain or a field, and directions in which it slides are pinned. That can leave one cell's modulus a fifth too high. The moduli are Voigt's averages, an upper bound. Neighbours are counted within 1.32 times the cation's usual distance to its three nearest anions, and their means are over the cations. The mean bond length averages each kind of bond's median. The formation energy is from the elements' crystals and molecules, whose runs had their own cutoff and k-meshes, with no correction. The electrons' responses are plain r²SCAN's. ε∞ and the Born charges are from our DFT code, by perturbation theory on a 3×3×3 mesh, and the ions' part of κ from its r²SCAN+rVV10 forces at one k-point. For the charges and the ions' part, our DFT code first relaxed each cell's atoms and volume again, in r²SCAN+rVV10. ε∞, the other values and any relaxed structure shown are of the cells as VASP had relaxed them. The spectrum is VASP's, of independent electrons on a 2×2×2 mesh, with the empty bands raised by HSE06's shift. Tauc's line is fitted where α is 30,000 to 200,000 per cm, and no gap is given where it ends well below the cells' lowest transitions. The index is at 633 nm, from our DFT code's ε∞, with that spectrum's dispersion.", "check_against_measurements": {"summary": "Against measurements on dense films and bulk glasses of oxides and oxynitrides, this method's mean error, and its root-mean-square error in a change, were: density 1% low and 5% (45 cases); Young's modulus 18% low and 21% (29 cases); index 1% high and 3% (34 cases); dielectric constant κ 3% low and 37% (76 cases); Tauc gap 13% low and 23% (31 cases, and 1 with no value). Over amorphous materials of all sorts, they were 1% high and 2% for 50 bond lengths, and 1% high and 13% for 53 coordination numbers. No formation energy or thermal conductivity was compared. Those cases had ε∞, the Born charges and the forces from VASP, so the index and κ with our DFT code's haven't been compared with measurements.", "properties": {"density": {"bar": "met", "least_change_taken_as_resolved": "12%"}, "Young's modulus": {"bar": "missed, with an error in a change of 21% (23% among films), against a bar of 11% and 64% for predicting no change", "least_change_taken_as_resolved": "26%"}, "refractive index": {"bar": "missed, with an error in a change of 4.1% among films, against a bar of 3.5% and 19% for predicting no change", "least_change_taken_as_resolved": "7%"}, "dielectric constant κ": {"bar": "missed, with an error in a change of 37% (45% among films), against a bar of 15% and 90% for predicting no change", "least_change_taken_as_resolved": "57%"}, "Tauc gap": {"bar": "missed, with an error in a change of 23%, against a bar of 9% and 39% for predicting no change", "least_change_taken_as_resolved": "26%"}, "mean bond length": {"bar": "missed, with an error in a change of 2.7% among films, against a bar of 2% and 22% for predicting no change", "least_change_taken_as_resolved": "4%"}, "mean coordination number": {"bar": "missed, with an error in a change of 13% (15% among films), against a bar of 10% and 69% for predicting no change", "least_change_taken_as_resolved": "17%"}}}, "atoms_in_the_cell": {"Bi": 12, "Ge": 21, "O": 64, "Si": 2}, "density_g_per_cm3": 5.776, "youngs_modulus_gpa": 56.776, "mean_coordination": 4.686, "mean_bond_length_angstrom": 2.003, "formation_energy_ev_per_atom": -1.701, "static_dielectric_constant": 13.805, "refractive_index": 1.97, "tauc_gap_ev": 4.302, "bulk_modulus_gpa": 39.09, "shear_modulus_gpa": 22.567, "electronic_dielectric_constant": 3.726, "hse06_gap_between_levels_at_gamma_ev": 4.133, "failures": [], "structure_from_the_learned_potential": {"cubic_cell_side_angstrom": 11.54, "positions_angstrom": {"Bi": [[9.072, 9.99, 10.371], [2.969, 5.75, 0.072], [9.586, 1.909, 4.206], [8.879, 5.341, 3.533], [6.77, 11.212, 5.245], [5.064, 11.063, 11.344], [1.185, 3.466, 8.113], [8.635, 3.953, 11.176], [0.283, 7.073, 9.038], [8.524, 7.459, 6.699], [4.245, 1.346, 7.195], [1.788, 4.112, 3.848]], "Ge": [[5.602, 7.828, 10.095], [2.577, 7.13, 4.124], [3.987, 1.439, 2.92], [1.699, 0.634, 0.928], [8.503, 11.096, 2.15], [10.144, 1.738, 9.349], [4.894, 2.942, 10.217], [8.004, 7.177, 0.271], [2.365, 9.501, 7.151], [0.941, 11.073, 9.664], [1.09, 0.434, 6.081], [9.956, 4.469, 7.061], [11.515, 3.291, 1.342], [11.539, 8.376, 5.073], [9.611, 10.944, 7.178], [6.793, 1.915, 1.525], [7.095, 8.387, 3.126], [2.918, 6.615, 7.372], [4.135, 9.715, 2.942], [5.65, 9.281, 7.23], [7.177, 3.426, 6.004]], "O": [[1.53, 3.994, 1.759], [0.303, 1.161, 9.37], [4.035, 7.365, 10.613], [6.881, 9.056, 5.972], [1.843, 1.791, 6.829], [6.194, 4.766, 6.583], [6.892, 0.133, 1.067], [5.47, 8.807, 3.609], [8.507, 5.781, 1.138], [6.756, 6.638, 10.677], [10.521, 3.36, 8.754], [6.023, 8.013, 8.367], [9.246, 1.849, 10.803], [6.142, 9.451, 10.566], [1.281, 5.886, 10.424], [8.607, 3.273, 7.02], [4.264, 11.364, 3.624], [5.512, 2.232, 2.684], [7.59, 6.991, 4.029], [7.178, 8.26, 1.393], [7.75, 3.623, 4.332], [4.311, 5.892, 8.114], [0.358, 1.697, 0.697], [5.987, 2.363, 11.453], [2.322, 10.786, 5.85], [10.634, 4.215, 0.217], [2.168, 10.687, 8.474], [1.288, 11.128, 2.26], [11.235, 9.915, 9.967], [7.92, 1.039, 3.046], [2.488, 8.037, 8.329], [10.059, 5.932, 8.104], [9.238, 7.931, 10.822], [5.927, 11.014, 7.399], [3.297, 1.271, 1.297], [10.202, 0.18, 2.906], [4.137, 9.83, 1.229], [3.529, 3.904, 10.688], [0.44, 0.825, 4.483], [10.787, 3.247, 2.969], [6.263, 1.933, 6.129], [11.324, 11.213, 6.955], [0.794, 7.026, 4.263], [11.451, 3.77, 6.402], [2.035, 11.253, 11.042], [9.321, 5.494, 5.681], [3.054, 2.41, 3.988], [4.028, 9.104, 6.611], [8.067, 3.1, 1.484], [9.854, 8.192, 5.281], [0.058, 9.735, 4.011], [4.397, 1.496, 9.33], [9.23, 9.377, 7.814], [8.819, 11.514, 5.722], [3.269, 6.635, 5.664], [9.201, 0.544, 8.455], [5.833, 3.914, 9.057], [2.99, 5.783, 3.118], [0.899, 8.584, 6.557], [9.388, 10.326, 0.908], [2.796, 8.759, 3.542], [3.901, 3.484, 7.255], [7.959, 9.928, 3.402], [1.415, 5.732, 7.636]], "Si": [[5.063, 4.51, 7.74], [0.126, 11.17, 3.37]]}}, "structure_relaxed_by_dft": {"cubic_cell_side_angstrom": 11.37, "positions_angstrom": {"Bi": [[8.838, 9.733, 10.12], [3.202, 5.88, 0.333], [9.35, 2.101, 3.744], [8.962, 5.524, 3.683], [6.668, 11.129, 5.107], [4.939, 10.797, 11.076], [1.216, 3.355, 8.04], [8.605, 3.826, 11.076], [0.206, 7.049, 9.349], [8.369, 7.241, 6.745], [4.225, 1.368, 7.215], [1.795, 4.108, 3.813]], "Ge": [[5.647, 7.706, 9.911], [2.56, 7.039, 4.103], [3.978, 1.435, 2.87], [1.76, 0.581, 0.858], [8.231, 10.844, 2.037], [9.95, 1.61, 9.23], [4.957, 3.092, 10.176], [7.886, 6.959, 0.336], [2.241, 9.38, 6.916], [0.976, 10.822, 9.442], [1.124, 0.505, 5.797], [9.718, 4.308, 7.174], [0.278, 3.439, 1.189], [11.29, 8.159, 4.754], [9.548, 10.805, 6.924], [6.742, 1.939, 1.584], [6.833, 8.143, 3.161], [2.746, 6.559, 7.435], [3.996, 9.559, 2.931], [5.509, 9.077, 7.027], [7.094, 3.452, 5.892]], "O": [[1.837, 4.103, 1.646], [0.284, 1.071, 9.253], [4.017, 7.529, 10.383], [6.751, 8.94, 5.789], [1.865, 1.89, 6.501], [6.055, 4.779, 6.441], [6.711, 0.202, 0.926], [5.179, 8.46, 3.604], [8.459, 5.6, 1.242], [6.653, 6.399, 10.545], [10.296, 3.275, 8.728], [6.128, 7.921, 8.204], [9.083, 1.668, 10.709], [6.346, 9.28, 10.448], [1.335, 6.343, 10.95], [8.404, 3.058, 7.018], [4.372, 11.197, 3.552], [5.409, 2.387, 2.649], [7.293, 6.74, 4.06], [6.91, 7.941, 1.427], [7.653, 3.628, 4.199], [4.293, 6.003, 8.019], [0.541, 1.776, 0.639], [6.2, 2.8, 0.049], [2.383, 10.674, 5.634], [10.686, 4.207, 0.009], [2.224, 10.623, 8.22], [1.22, 10.875, 2.127], [11.156, 9.602, 9.765], [7.575, 0.884, 3.056], [2.119, 8.016, 8.239], [9.727, 5.849, 8.12], [9.102, 7.671, 10.635], [5.633, 10.801, 7.321], [3.403, 1.136, 1.21], [9.939, 0.233, 2.513], [4.037, 9.601, 1.217], [3.555, 4.027, 10.594], [0.298, 0.768, 4.256], [10.964, 3.434, 2.844], [6.072, 1.978, 5.991], [11.263, 11.148, 6.822], [0.769, 6.858, 3.91], [11.254, 3.824, 6.394], [2.098, 11.016, 10.806], [8.845, 5.222, 5.818], [2.857, 2.238, 3.878], [3.862, 8.65, 6.554], [8.298, 2.821, 1.662], [9.697, 7.539, 5.0], [11.011, 9.554, 3.754], [4.554, 1.547, 9.406], [9.269, 9.19, 7.509], [8.764, 0.059, 5.493], [2.792, 6.304, 5.698], [9.032, 0.435, 8.293], [5.843, 4.002, 8.928], [3.193, 5.766, 3.125], [0.823, 8.504, 6.199], [9.009, 9.875, 0.855], [2.608, 8.735, 3.636], [3.769, 3.549, 7.315], [7.666, 9.719, 3.332], [1.422, 5.57, 8.067]], "Si": [[4.983, 4.578, 7.658], [11.325, 10.981, 3.132]]}}, "run_times": ["r²SCAN response to a field in our DFT code, 8 runs (99 atoms): 30 to 40 s each on one H100.", "r²SCAN+rVV10 relaxation in our DFT code, 4 runs (99 atoms): 48 to 93 s each on 8 vCPUs (AMD EPYC).", "r²SCAN+rVV10 force constants in our DFT code, along moves proposed by the learned potential PET-MAD-S 1.6, 4 runs (99 atoms): 158 to 753 s each on 8 vCPUs (AMD EPYC, Intel Xeon)."]}